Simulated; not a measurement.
{"formula": "Ba3SrIn", "space_group": "Pmma", "property": "Bader charges", "method": {"name": "r²SCAN, with Bader's analysis of the density", "program": "our DFT code", "known_error": "In our tests on over 100 crystals, our DFT code's and VASP's mean charges of an element differed by 0.01 e in the median, and by about 0.3 e at most, in perchlorates, where our DFT code's match a calculation with all the electrons."}, "notes": ["Sites are numbered by element in the order of the structure's list, and are given only where an element's atoms differ by 0.05 e or more.", "A Bader charge is not an oxidation state: in a salt it's usually smaller, and in an alloy it also counts how the atoms share the space.", "Our own script averages the atoms' charges, and gives any maximum of the density on a bond between two like atoms of a non-metal or metalloid to those atoms.", "Electrons between the atoms, as in an electride, count as an atom's unless the density has a maximum there."], "caution": "The crystal's structure or ground state is in some doubt; see the notes after the results.", "values": {"mean_charges_e": {"Ba": 0.78, "Sr": -0.43, "In": -1.91}, "charges_of_unlike_sites_e": {"Ba1": 0.94, "Ba2": 0.7}, "mean_basin_volumes_Å3": {"Ba": 44.4, "Sr": 70.3, "In": 62.5}}, "structure": {"cell": {"a": 11.978, "b": 4.288, "c": 10.361}, "sites": [["Ba", "2e", 0.25, 0, 0.0439], ["Ba", "4i", 0.0463, 0, 0.7229], ["Sr", "2f", 0.25, 0.5, 0.4203], ["In", "2b", 0, 0.5, 0]], "relaxed_in": "r²SCAN", "starting_structure": "a calculated one from the Alexandria database"}, "ground_state": {"method": "r²SCAN", "program": "our DFT code", "energy_above_hull_meV_per_atom": 31, "magnetic_order": "antiferromagnetic"}, "notes_on_the_results": {"notes": ["The remaining notes are on the crystal's structure and ground state.", "Only some starts reach its moments, and DFT often gives such a metal moments that the real one lacks, so this one's may not be real."]}, "run_times": {"this_property": ["Our DFT code, r²SCAN single point with Bader charges (20 atoms, 96 k-points, spin-polarised): 4.4 min on 16 vCPUs (Intel Xeon)."]}}